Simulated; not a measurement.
{"formula": "NaNb6O15F", "space_group": "Amm2", "property": "elastic stiffness", "method": {"name": "r²SCAN, from the stresses under small strains with the atoms relaxed, at 0 K", "program": "dft", "known_error": "In our tests of r²SCAN on semiconductors and insulators without moments, the bulk modulus was typically 6% from the measured one (167 crystals), and the shear modulus 4%, mostly too high (57)."}, "notes": ["The remaining notes are on the crystal's structure and ground state.", "The gap in r²SCAN is typically 20 to 30% too narrow, by our tests."], "caution": "Some of these results are doubtful; see the notes after them.", "values": {"bulk_modulus_GPa": null, "shear_modulus_GPa": null, "young_modulus_GPa": null, "poisson_ratio": null, "elastically_stable": null, "elastic_constants_GPa": null, "density_g_per_cm3": 4.7}, "structure": {"cell": {"a": 3.891, "b": 10.347, "c": 14.726}, "sites": [["Na", "2a", 0, 0, 0], ["Nb", "2b", 0.5, 0, 0.1862], ["Nb", "2b", 0.5, 0, 0.4052], ["Nb", "4e", 0.5, 0.1794, 0.8471], ["Nb", "4e", 0.5, 0.1836, 0.593], ["O", "2a", 0, 0, 0.1822], ["O", "2b", 0.5, 0, 0.5417], ["O", "2b", 0.5, 0, 0.8917], ["O", "4d", 0, 0.1759, 0.5888], ["O", "4d", 0, 0.1767, 0.8647], ["O", "4e", 0.5, 0.1187, 0.2954], ["O", "4e", 0.5, 0.1325, 0.0906], ["O", "4e", 0.5, 0.1497, 0.7214], ["O", "4e", 0.5, 0.187, 0.4485], ["F", "2a", 0, 0, 0.4048]], "relaxed_in": "r²SCAN", "starting_structure": "a calculated one from the Materials Project"}, "ground_state": {"method": "r²SCAN", "program": "dft", "energy_above_hull_meV_per_atom": 54, "magnetic_order": "none"}, "notes_on_the_results": {"notes": ["A strain of about 1% moves atoms by up to 0.21 Å, and that cell ends about 4 meV per atom below the relaxed crystal. So the crystal is unstable, or only a small barrier keeps it from a lower structure, and there are no reliable elastic constants. Atoms of the site Nb4, counting that element's sites in the structure's order, move furthest, one of them roughly along a, under the strain ε₃ = −1%, ε₆ = +1.5% (x along a and y in the plane of a and b).", "A linear fit to the stresses all the same gives, in GPa, C₁₁ = 525, C₁₂ = 71.1, C₁₃ = 51.8, C₂₂ = 262, C₂₃ = 121, C₃₃ = 235, C₄₄ = 57.4, C₅₅ = 22.4, C₆₆ = 43.1 (atoms relaxed under strains of about 1%, x along a and y in the plane of a and b). Hill's mean of those gives a bulk modulus of 163 GPa and a shear modulus of 61.7 GPa. These numbers may be far off, and don't count as results.", "That fit includes the lower structure's stress, so its numbers aren't this crystal's."]}, "run_times": {"this_property": ["r²SCAN relaxation in a fixed cell for the elastic constants, 6 runs (23 atoms, 72 k-points): from 35 s (7 steps) to 63 s (11 steps) on 16 vCPUs (AMD EPYC), summing to 4.9 min."]}}